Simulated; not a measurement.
{"series": "Al(EtCp)I* (EtCp is ethylcyclopentadienyl, C7H9), on the clean faces of conductors", "what_changes": "the face", "about": "These values are gathered from the members' own records, and the series may have further members that aren't given here. A pair of members is compared in the methods that have both. The methods disagree on it if two put it in opposite orders, each by more than any stated margin, and it's otherwise too close to tell if one is within that margin. Signs are counted likewise. A percentage is null where the mean size is within the margin. Agreement between methods doesn't show that they're right.", "quantities": [{"quantity": "the energy of Al(solid) + 7 CH4(g) + HI(g) → Al(EtCp)I* + 10 H2(g), in eV", "methods_and_checks": ["Plane-wave PAW DFT. rev-vdW-DF2 made the structures and vibrations, from starts that learned potentials proposed, and r²SCAN+rVV10, optB88-vdW and RPBE are single points on those structures. optB88-vdW is close kin to rev-vdW-DF2, so their agreement shows little, and RPBE has no dispersion, so it binds large fragments too weakly. A star marks what is adsorbed. Each fragment is alone in its cell on a clean face, where a film that grows is crowded and rough. Energies are electronic, with no zero-point energy unless they say so. Against 9 binding energies of H, O and small molecules on Ru, Rh and Ir, derived from measurements, the mean absolute error was 0.33 eV (29% of the mean size) in rev-vdW-DF2, 0.49 (43%) in r²SCAN+rVV10, 0.33 (29%) in optB88-vdW and 0.29 (25%) in RPBE. In rev-vdW-DF2, all of them were too strong. RPBE's error is mostly that of NH₃ and two alkanes, which it binds too weakly or not at all. In rev-vdW-DF2, 7 differences between them of over 0.2 eV (0.61 on average) were 25% off, and 100% had the right sign. So rev-vdW-DF2 missed our pass mark (0.2 eV and 25%, with differences under 50% off and 85% right in sign). Trends between faces are barely tested. No measured case had a halogen, a precursor or a large ligand, or was on Mo or a compound. In all 26 whole reactions that were checked against tabulated enthalpies (of metal halides, carbonyls and RuO₄), all four methods put the way from the gaseous precursor to the film too far uphill, by a mean 1.6 to 1.9 eV a molecule (47% to 57% of the mean size). Their spread doesn't show this error, and how it's shared among the steps is unknown."], "members": [{"member": "CoAl(110)", "note": "It has a ring that lies on the slab, and holds its Al by only one carbon, so it's well on the way to splitting.", "rev-vdW-DF2": 2.91, "r²SCAN+rVV10": 3.35, "optB88-vdW": 2.93, "RPBE": 5.77}, {"member": "IrAl(110)", "note": "It has a ring that lies on the slab, and holds its Al by only one carbon, so it's well on the way to splitting. In DFT 2 of its 6 starts didn't stay whole, and the lowest of those became Al(EtCp)* + I*, so this minimum may be a high and short-lived one, whose energy is no guide to how strongly the face binds it.", "rev-vdW-DF2": 2.64, "r²SCAN+rVV10": 3.01, "optB88-vdW": 2.69, "RPBE": 5.54}, {"member": "NiAl(100)", "note": "It has a ring that lies on the slab, and holds its Al by only one carbon, so it's well on the way to splitting.", "rev-vdW-DF2": 3.34, "r²SCAN+rVV10": 4.18, "optB88-vdW": 3.09, "RPBE": 6.14}, {"member": "NiAl(110)", "note": "In DFT 5 of its 6 starts didn't stay whole, and the lowest of those became Al(EtCp)* + I*, so this minimum may be a high and short-lived one, whose energy is no guide to how strongly the face binds it.", "rev-vdW-DF2": 4.23, "r²SCAN+rVV10": 4.94, "optB88-vdW": 4.01, "RPBE": 6.64}, {"member": "Ni₂Al₃(10-11)", "note": "In DFT 2 of its 5 starts didn't stay whole, and the lowest of those became AlI* + (EtCp)*, so this minimum may be a high and short-lived one, whose energy is no guide to how strongly the face binds it.", "rev-vdW-DF2": 4.03, "r²SCAN+rVV10": 4.87, "optB88-vdW": 3.77, "RPBE": 6.35}], "agreement": {"margin": 0.05, "all methods but RPBE": {"on_each_member's_sign": {"agree": 5, "disagree": 0}, "on_each_pair's_order": {"agree": 10, "disagree": 0}}, "all methods": {"on_each_member's_sign": {"agree": 5, "disagree": 0}, "on_each_pair's_order": {"agree": 10, "disagree": 0}}, "r²SCAN+rVV10 against rev-vdW-DF2": {"on_each_member's_sign": {"agree": 5, "disagree": 0}, "on_each_pair's_order": {"agree": 10, "disagree": 0}, "mean_difference": 0.64, "mean_absolute_difference_as_percent_of_the_mean_size": 18.7, "mean_absolute_difference_in_changes_between_members_as_percent_of_their_mean_size": 31.2}, "optB88-vdW against rev-vdW-DF2": {"on_each_member's_sign": {"agree": 5, "disagree": 0}, "on_each_pair's_order": {"agree": 10, "disagree": 0}, "mean_difference": -0.132, "mean_absolute_difference_as_percent_of_the_mean_size": 4.7, "mean_absolute_difference_in_changes_between_members_as_percent_of_their_mean_size": 20.7}, "RPBE against rev-vdW-DF2": {"on_each_member's_sign": {"agree": 5, "disagree": 0}, "on_each_pair's_order": {"agree": 10, "disagree": 0}, "mean_difference": 2.66, "mean_absolute_difference_as_percent_of_the_mean_size": 77.5, "mean_absolute_difference_in_changes_between_members_as_percent_of_their_mean_size": 37.4}}}]}